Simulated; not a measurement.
{"formula": "AgHg2BS4", "space_group": "Pmn2_1", "property": "point defect", "of": {"defect": "Si on B's site"}, "method": {"name": "r²SCAN supercell at one k-point, searched from several starting structures in PBEsol, corrected for its size, and set against HSE06's band edges", "program": "VASP 6.6.1, with our DFT code for the band edges and the permittivity, and pydefect 0.10.1 for the correction"}, "notes": ["Charges from +1 to −1 were calculated, in a supercell of 64 atoms whose images lie 12.1 Å apart. There, at one mean-value k-point, away from Γ, VASP relaxed ten defect structures with PBEsol, and then, with r²SCAN, the best at each charge that the defect held. A relaxation stops, often at its first step in the second functional, once it is predicted to gain under 4 meV more in the first or 8 meV in the second, and that gain is counted. One that runs out of steps may have up to 50 meV left. The size correction (after Kumagai and Oba) uses a static permittivity of 14 to 23 by axis.", "The band edges are HSE06's, by our DFT code, 1.6 eV apart. Aligned by the mean electrostatic potential, HSE06's valence-band top lies 0.43 eV below r²SCAN's, and its conduction-band bottom 0.23 eV above r²SCAN's, whose gap is 0.98 eV with the supercell's settings. These values leave out spin–orbit coupling, which narrows the ground state's gap by 0.02 eV. Unless it is said below, a deep level stays put while those edges move, so its depth changes by that edge's shift.", "Only the nearest neighbours are listed, so longer bonds may be left out.", "The remaining notes are on the crystal's structure and ground state.", "r²SCAN puts Cu's and Ag's filled d levels too high, so such a compound's gap is typically 0.6 to 1.1 eV too narrow, and can close."], "caution": "Some of these results are doubtful; see the notes after them.", "structure": {"cell": {"a": 7.796, "b": 6.621, "c": 6.456}, "sites": [["Ag", "2a", 0, 0.148, 0], ["Hg", "4b", 0.2432, 0.2992, 0.4694], ["B", "2a", 0, 0.8108, 0.4944], ["S", "2a", 0, 0.0816, 0.6084], ["S", "2a", 0, 0.8099, 0.1947], ["S", "4b", 0.2088, 0.6784, 0.5848]], "relaxed_in": "r²SCAN", "starting_structure": "a calculated one from the Alexandria database"}, "values": {"stable_charges": null, "transition_levels": null, "formation_energy_with_fermi_level_at_valence_band_top_eV": null, "formation_energy_with_fermi_level_in_mid_gap_eV": null}, "ground_state": {"method": "r²SCAN", "program": "our DFT code", "energy_above_hull_meV_per_atom": 29, "magnetic_order": "none"}, "notes_on_the_results": {"notes": ["The defect's levels aren't settled, since at a charge of −1 the whole cell rearranged. Started from the same rearrangement, the perfect supercell gains nothing that matters in PBEsol, so the rearrangement is the defect's own, and reaches too far for this cell.", "The study goes on without counting those runs of the defect, so none of the numbers below is settled. That leaves no calculated state at a charge of −1, though one there may be stable. It may lie far lower, so any formation energy below may be far too high, and any charge beyond those that were calculated is a guess. As the Fermi level rises through the gap, the defect's charge goes from +1 to 0. (+1/0) is shallow: no deeper state of its electron was found, and a hydrogen-like model with a calculated band mass of 0.16 free-electron masses binds it by under 0.01 eV.", "At a charge of +1, it has 4 S at 2.11 Å, where B had 4 S at 1.94 Å.", "Formation energy, not settled: −0.10 eV with the Fermi level in mid-gap (−0.92 eV at the valence-band top and 0.72 eV at the conduction-band bottom), under the conditions of growth that favour the defect most, with chemical potentials, counted from the elements at 0 K, of −1.59 eV for Si and −0.54 eV for B, in equilibrium with elemental Ag, solid AgBS₂ (structure by analogy), solid B₂S₃ from our own calculations and solid Ag₈SiS₆ from the Materials Project. Where the energy is below zero, the defect would form until it had moved the Fermi level. These energies put the crystal 29 meV per atom above its competing phases of other formulas, which is within the functional's error, so it is taken as level with them, which narrows the chemical potentials' range or fixes them.", "At a charge of −1 at least one starting structure didn't settle, or rearranged the whole cell, and is left out. At a charge of −1 the extra electrons spread widely from each of the search's usual starting structures that settled in PBEsol, whose conduction band lies too low. So four distorted starting structures were relaxed again at a k-point where that band lies 0.38 eV higher. The lowest structure that kept those electrons localised is the best at that charge back at the usual k-point, but its distortion reaches too far for this cell. A DX centre isn't ruled out.", "These further numbers aren't settled. A state at a charge of −1 isn't counted, since the whole cell rearranged. If it is counted, then by r²SCAN's own states, at +1 and −1, the uncounted state at a charge of −1 misses being stable by 0.67 eV."], "on_the_method": {"known_error": "Twenty donors' levels were 0.15 eV from measured ones on average, but the seven deeper than 0.1 eV were 0.4 off and the worst 1.4; formation energies were 0.5 eV off for Schottky and Frenkel pairs, nearly all in halides, and a like calculation of neutral oxygen vacancies was 0.8 eV off."}}, "run_times": {"this_property": ["Our DFT code, r²SCAN single point (16 atoms, 36 k-points): 16 s on 4 vCPUs (Intel Xeon 6975P-C).", "Our DFT code, HSE06 single point with band energies (16 atoms, 54 k-points, bands at 2 k-points): 3.2 min on 16 vCPUs (AMD EPYC).", "Our DFT code, r²SCAN single point with band energies (16 atoms, 64 k-points, bands at 4 k-points): 21 s on 4 vCPUs (AMD EPYC).", "Our DFT code, r²SCAN DFPT Γ-point phonons, permittivity and Born charges with their ground state (16 atoms, 72 k-points, 294-point k-mesh for the density and further k-points of its own for the field's response): 2.9 min on 16 vCPUs (AMD EPYC).", "Our DFT code, r²SCAN DFPT Γ-point phonons with their ground state (16 atoms, 256 k-points): 3.3 min on 16 vCPUs (AMD EPYC).", "pydefect, finite-size charge corrections, 12 runs: 2 to 3 s each on 4 vCPUs (AMD EPYC), summing to 32 s.", "Its runs, timed or not, include those on the perfect crystal, and any on an element, but not those behind its hull of competing phases."]}}